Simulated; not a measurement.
{"formula": "BaAg2U2S7", "space_group": "I4/mmm", "property": "altermagnetism and spin splitting", "method": {"name": "r²SCAN+rVV10", "program": "dft", "known_error": "Its classing of a given order agreed with a second analysis for all 137 antiferromagnets in our tests, so it is as sure as the calculated order and structure."}, "notes": ["These values belong to the calculated collinear order, which may well not be the real one, and another order would have others.", "In the calculated order, spins are opposed in all of the U–U pairs at 5.19 Å and in none at 5.27 Å. The real crystal's pattern can be another.", "The values leave out spin–orbit coupling.", "The remaining notes are on the crystal's structure and ground state.", "A partly filled 5f shell has several states in r²SCAN, and a calculation can end in one that is up to 0.1 eV per atom above the lowest, with another gap and another ranking of the magnetic orders. An order of the 5f electrons can distort a crystal far more here than it really does: in our tests it strained a cubic one by 3.5%.", "The moments on uranium are the spins alone, without the orbital moment, which opposes the spin and is usually as large or larger. The real moments on uranium, and their order, may be quite different, or they may vanish.", "r²SCAN puts the filled 5f levels of uranium too high and the empty ones too low, which can close a gap.", "r²SCAN+rVV10 can give a metal moments that are too large, or that the real one lacks, and can choose the wrong order."], "caution": "The crystal's structure or ground state is in some doubt; see the notes after the results.", "structure": {"cell": {"a": 5.267, "c": 20.339}, "sites": [["Ag", "4d", 0, 0.5, 0.25], ["Ba", "2a", 0, 0, 0], ["U", "4e", 0, 0, 0.3725], ["S", "2b", 0, 0, 0.5], ["S", "4e", 0, 0, 0.2482], ["S", "8g", 0, 0.5, 0.1117]], "relaxed_in": "r²SCAN+rVV10", "starting_structure": "a calculated one from the Alexandria database"}, "values": {"is_altermagnet": false, "largest_spin_moment_within_a_sphere_μB": 1.26}, "ground_state": {"method": "r²SCAN+rVV10", "program": "dft", "energy_above_hull_meV_per_atom": 25, "magnetic_order": "antiferromagnetic"}, "notes_on_the_results": {"notes": ["It isn't an altermagnet, since a translation takes one spin's atoms to the other's, which makes the two spins' bands the same at every k-point. None of the orders that were searched is one.", "The remaining notes are on the crystal's structure and ground state.", "The crystal's relaxation moved far from the starting structure.", "The crystal's relaxation began in space group Immm with 12 atoms in the primitive cell, and ended within 0.03 Å of the higher symmetry of space group I4/mmm.", "The ground state's bands, in r²SCAN+rVV10, touch or overlap only slightly, and that functional can close a real gap.", "Spin–orbit coupling takes the ground state's density of states at the Fermi level from 0.14 to 0.20 per eV per atom."]}}